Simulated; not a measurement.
{"formula": "Ba3Mg2Cu2P4", "space_group": "P-3m1", "property": "spin–orbit splittings at the band edges", "method": {"name": "r²SCAN with spin–orbit coupling", "program": "dft", "known_error": "In our tests on 11 semiconductors with no atom heavier than tellurium, r²SCAN's split-off energies were typically 5% under the measured ones (in Carrier and Wei, arXiv:cond-mat/0403409), while its gaps are usually too narrow, and its spin splittings have had only one test against measurement (Sakano et al., arXiv:1205.3005)."}, "notes": ["The bands, and so the gap, were made self-consistent with spin–orbit coupling, with no atom moved.", "The crystal has an inversion, which with time reversal keeps every level twofold, so no band's spins are split."], "caution": "The crystal's structure or ground state is in some doubt; see the notes after the results.", "values": {"r²SCAN_gap_without_the_coupling_eV": 0.28, "r²SCAN_gap_with_the_coupling_eV": 0.25, "valence_top_at": "Γ", "conduction_bottom_at": "L", "valence_spin_splitting_meV": 0, "valence_spin_splitting_coefficient_α_eV_Å": 0, "conduction_spin_splitting_meV": 0, "conduction_spin_splitting_coefficient_α_eV_Å": 0}, "structure": {"cell": {"a": 4.276, "c": 16.753}, "sites": [["Ba", "1a", 0, 0, 0], ["Ba", "2c", 0, 0, 0.2706], ["Mg", "2d", "1/3", "2/3", 0.4442], ["Cu", "2d", "1/3", "2/3", 0.8645], ["P", "2d", "1/3", "2/3", 0.1353], ["P", "2d", "1/3", "2/3", 0.6018]], "relaxed_in": "r²SCAN", "starting_structure": "a calculated one, made by putting other elements into a structure from the Materials Project or the Crystallography Open Database and relaxing it with the learned potential PET-OMat"}, "ground_state": {"method": "r²SCAN", "program": "dft", "energy_above_hull_meV_per_atom": 8, "magnetic_order": "none"}, "notes_on_the_results": {"notes": ["Without the coupling, neither edge is a threefold level that lies clear of the other bands, so no split-off energy is given.", "The remaining notes are on the crystal's structure and ground state.", "In r²SCAN, a gap as narrow as this crystal's is often half the real one, or less."]}, "run_times": {"this_property": ["r²SCAN+SOC single point with band energies (11 atoms, 98 k-points, with a search for the band edges over many further k-points): 9 s on 16 vCPUs (AMD EPYC)."]}}